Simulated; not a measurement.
{"formula": "LuVF7", "space_group": "P2_1/m", "property": "Bader charges", "method": {"name": "r²SCAN+U (U = 1 eV on V), with Bader's analysis of the density", "program": "our DFT code", "known_error": "In our tests on over 100 crystals, our DFT code's and VASP's mean charges of an element differed by 0.01 e in the median, and by about 0.3 e at most, in perchlorates, where our DFT code's match a calculation with all the electrons."}, "notes": ["Sites are numbered by element in the order of the structure's list, and are given only where an element's atoms differ by 0.05 e or more.", "A Bader charge is not an oxidation state: in a salt it's usually smaller, and in an alloy it also counts how the atoms share the space.", "Our own script averages the atoms' charges, and gives any maximum of the density on a bond between two like atoms of a non-metal or metalloid to those atoms.", "The remaining notes are on the crystal's structure and ground state.", "In our tests on five chlorides and bromides, the gap in r²SCAN with a U was up to 1.5 eV too narrow. We have tested no fluoride, whose gap may be several eV too narrow.", "r²SCAN+U can choose the wrong magnetic order, or give one to a crystal that really has none.", "A U can give moments to a compound with one d electron that really has none, as it does the metal SrVO₃, and VO₂, whose ions really pair."], "values": {"mean_charges_e": {"Lu": 2.42, "V": 2.47, "F": -0.7}, "charges_of_unlike_sites_e": {"F1": -0.78, "F2": -0.67, "F3": -0.59, "F4": -0.71, "F5": -0.71}, "mean_basin_volumes_Å3": {"Lu": 11.5, "V": 6.5, "F": 14.5}}, "structure": {"cell": {"a": 5.778, "b": 5.475, "c": 8.158, "beta": 106.44}, "sites": [["Lu", "2e", 0.1292, 0.25, 0.204], ["V", "2e", 0.337, 0.25, 0.7273], ["F", "2a", 0, 0, 0], ["F", "2e", 0.2751, 0.25, 0.4955], ["F", "2e", 0.397, 0.25, 0.9499], ["F", "4f", 0.1022, 0.0052, 0.7049], ["F", "4f", 0.4277, 0.509, 0.262]], "relaxed_in": "r²SCAN+U (U = 1 eV on V)", "starting_structure": "a guess, made by putting other elements into another crystal's structure, and relaxing or resizing it with learned potentials"}, "ground_state": {"method": "r²SCAN+U", "program": "our DFT code", "energy_above_hull_meV_per_atom": 0, "magnetic_order": "antiferromagnetic"}, "notes_on_the_results": {"notes": ["The basins leave out 3% of the cell, where the density is under 0.001 electrons per bohr³."]}, "run_times": {"this_property": ["Our DFT code, r²SCAN+U single point with Bader charges (36 atoms, 105 k-points, spin-polarised): 1.8 min on 16 vCPUs (Intel Xeon)."]}}